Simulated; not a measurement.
{"formula": "Ca2Ni4Ge3P", "space_group": "P4mm", "property": "Bader charges", "method": {"name": "r²SCAN, with Bader's analysis of the density", "program": "our DFT code", "known_error": "In our tests on over 100 crystals, our DFT code's and VASP's mean charges of an element differed by 0.01 e in the median, and by about 0.3 e at most, in perchlorates, where our DFT code's match a calculation with all the electrons."}, "notes": ["Sites are numbered by element in the order of the structure's list, and are given only where an element's atoms differ by 0.05 e or more.", "A Bader charge is not an oxidation state: in a salt it's usually smaller, and in an alloy it also counts how the atoms share the space.", "Our own script averages the atoms' charges, and gives any maximum of the density on a bond between two like atoms of a non-metal or metalloid to those atoms.", "Electrons between the atoms, as in an electride, count as an atom's unless the density has a maximum there."], "structure": {"cell": {"a": 4.003, "c": 9.852}, "sites": [["Ca", "1a", 0, 0, 0], ["Ca", "1b", 0.5, 0.5, 0.4926], ["Ni", "2c", 0.5, 0, 0.2351], ["Ni", "2c", 0.5, 0, 0.7493], ["Ge", "1a", 0, 0, 0.3615], ["Ge", "1a", 0, 0, 0.6268], ["Ge", "1b", 0.5, 0.5, 0.8716], ["P", "1b", 0.5, 0.5, 0.1295]], "relaxed_in": "r²SCAN", "starting_structure": "a calculated one, made by putting other elements into a structure from the Materials Project or the Crystallography Open Database and relaxing it with the learned potential PET-OMat"}, "values": {"mean_charges_e": {"Ca": 1.4, "Ni": -0.21, "Ge": -0.37, "P": -0.83}, "charges_of_unlike_sites_e": {"Ni1": -0.13, "Ni2": -0.29, "Ge1": -0.43, "Ge2": -0.42, "Ge3": -0.28}, "mean_basin_volumes_Å3": {"Ca": 12.9, "Ni": 13.9, "Ge": 19.2, "P": 19.0}}, "ground_state": {"method": "r²SCAN", "program": "our DFT code", "energy_above_hull_meV_per_atom": 1, "magnetic_order": "none"}, "run_times": {"this_property": ["Our DFT code, r²SCAN single point with Bader charges (10 atoms, 576 k-points): 57 s on 4 vCPUs (AMD EPYC)."]}}